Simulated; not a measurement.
{"formula": "NbS4", "space_group": "C2/c", "property": "point defect", "of": {"defect": "S vacancy", "site": ["S", "8f", 0.2474, 0.4407, 0.5558]}, "method": {"name": "r²SCAN+rVV10 supercell at one k-point, searched from several starting structures in PBEsol, corrected for its size, and set against HSE06's band edges", "program": "VASP 6.6.1, with our DFT code for the band edges and the permittivity, and pydefect 0.10.1 for the correction", "known_error": "Seven anion vacancies' levels were 0.6 eV from measured ones on average; formation energies were 0.5 eV off for Schottky and Frenkel pairs, nearly all in halides, and a like calculation of neutral oxygen vacancies was 0.8 eV off."}, "notes": ["Charges from +2 to −4 were calculated, in a supercell of 60 atoms whose images lie 10.5 Å apart. There, at one mean-value k-point, away from Γ, VASP relaxed 17 defect structures with PBEsol, and then, with r²SCAN+rVV10, the best at each charge that the defect held. A relaxation stops, often at its first step in the second functional, once it is predicted to gain under 4 meV more in the first or 8 meV in the second, and that gain is counted. One that runs out of steps may have up to 50 meV left. The size correction (after Kumagai and Oba) uses a static permittivity of 5.1 to 11.8 by axis. Of three sites it is on the one that is lowest at a charge of 0, by 0.02 and 0.27 eV in PBEsol. Its other charges were started only there, and on another site its levels may differ. Of the four sites that S has, only three were calculated."], "caution": "Some of these results are doubtful; see the notes after them.", "structure": {"cell": {"a": 13.261, "b": 10.491, "c": 7.012, "beta": 112.78}, "sites": [["Nb", "8f", 0.133, 0.2516, 0.3828], ["S", "8f", 0.0114, 0.1539, 0.019], ["S", "8f", 0.03, 0.3488, 0.0361], ["S", "8f", 0.2265, 0.3099, 0.7564], ["S", "8f", 0.2474, 0.4407, 0.5558]], "relaxed_in": "r²SCAN+rVV10", "starting_structure": "a guess, made by putting other elements into another crystal's structure, and relaxing or resizing it with learned potentials"}, "values": {"stable_charges": null, "transition_levels": null, "formation_energy_with_fermi_level_at_valence_band_top_eV": null, "formation_energy_with_fermi_level_in_mid_gap_eV": null}, "ground_state": {"method": "r²SCAN+rVV10", "program": "our DFT code", "energy_above_hull_meV_per_atom": 16, "magnetic_order": "none"}, "notes_on_the_results": {"notes": ["The band edges are HSE06's, by our DFT code, 1.6 eV apart. Aligned by the mean electrostatic potential, HSE06's valence-band top lies 0.29 eV below r²SCAN+rVV10's, and its conduction-band bottom 0.22 eV above r²SCAN+rVV10's, whose gap is 1.10 eV with the supercell's settings. Unless it is said below, a deep level stays put while those edges move, so its depth changes by that edge's shift.", "The defect's levels aren't settled, since at a charge of −4 the whole cell rearranged. Started from the same rearrangement, the perfect supercell gains nothing that matters in PBEsol, so the rearrangement is the defect's own, and reaches too far for this cell.", "The study goes on without counting those runs of the defect, so none of the numbers below is settled. That leaves no calculated state at a charge of −4, though one there may be stable. It may lie far lower, so any formation energy below may be far too high, and any charge beyond those that were calculated is a guess. As the Fermi level rises through the gap, the defect's charge goes from 0 to −2. (0/−2) lies 1.16 eV above the valence-band top and 0.44 eV below the conduction-band bottom. It takes more than one electron at once (negative U), and there the charge −1 lies 0.30 eV higher.", "At a charge of 0, one S atom nearby moves 1.7 Å, into the empty site (so that the vacancy is then on that atom's site), and then has 2 Nb at 2.39 Å. At a charge of −2, one S atom nearby moves 1.7 Å, into the empty site (so that the vacancy is then on that atom's site), and then has 2 Nb at 2.38 to 2.50 Å, and two S have formed a bond of 2.23 Å.", "Formation energy, not settled: 0.96 eV with the Fermi level in mid-gap (0.96 eV at the valence-band top and 0.07 eV at the conduction-band bottom), under the conditions of growth that favour the defect most, with a chemical potential, counted from the element at 0 K, of 0.00 eV for S, in equilibrium with elemental S. These energies put the crystal 16 meV per atom above its competing phases of other formulas, which is within the functional's error, so it is taken as level with them, which narrows the chemical potentials' range or fixes them.", "At a charge of −2 the defect can capture a hole from the valence-band top, which frees 0.87 eV. Its luminescence isn't settled, since with the atoms held the charge of −1 didn't stay on the defect, so these numbers are only for information. The atoms then move, by 10.1 amu^½ Å in mass-weighted distance, and give 0.06 eV to phonons, so the emission peaks at 0.81 eV. By the forces that set off that motion, the phonons' mean energy is 27 meV, and so the Huang–Rhys factor is 2.1. That makes the band 0.09 eV wide at half its height in the cold, and 0.13 eV at 300 K. The two states' parabolas cross 2.8 eV up, which is the classical barrier to capture without light. Any error in HSE06's gap passes into these energies. This capture is at the level (−1/−2), 0.87 eV above the valence-band top and 0.74 eV below the conduction-band bottom. That isn't among the levels above, since the state at a charge of −1 misses being stable by 0.30 eV where it comes nearest. In that state, with one unpaired electron and 70% of the atoms' spin on two Nb, one S atom nearby moves 1.9 Å, into the empty site (so that the vacancy is then on that atom's site), and then has 2 Nb at 2.44 Å.", "At a charge of −4 at least one starting structure didn't settle, or rearranged the whole cell, and is left out.", "At a charge of 0 and −2 the vacancy has moved from the site that is named to a neighbouring one, which may be of another kind. Only the nearest neighbours are listed, so longer bonds may be left out.", "The remaining notes are on the crystal's structure and ground state.", "Learned potentials relaxed some other structures of this formula and put them higher, and DFT didn't calculate them, so one may still be lower.", "At its size, the gap in r²SCAN+rVV10 is typically 20 to 40% too narrow, by our tests, and can be under half the real one."]}, "run_times": {"this_property": ["Our DFT code, r²SCAN single point (20 atoms, 24 k-points): 9 s on 4 vCPUs (AMD EPYC).", "Our DFT code, r²SCAN single point (20 atoms, 96 k-points): 10 s on 16 vCPUs (AMD EPYC).", "Our DFT code, r²SCAN single point with band energies, 2 runs (20 atoms, 24 k-points): 12 s (bands at 68 k-points) and 13 s (bands at 54 k-points) on 16 vCPUs (AMD EPYC).", "Our DFT code, r²SCAN single point with band energies, 2 runs (20 atoms): 16 s (24 k-points, bands at 15 k-points) and 16 s (45 k-points, bands at 4 k-points) on 4 vCPUs (AMD EPYC).", "Our DFT code, HSE06 single point with band energies (20 atoms, 36 k-points, bands at 5 k-points): 2.7 min on 32 vCPUs (AMD EPYC).", "Our DFT code, r²SCAN DFPT Γ-point phonons, permittivity and Born charges with their ground state (20 atoms, 60 k-points, further k-points of its own for the field's response): 2.2 min on 16 vCPUs (AMD EPYC).", "pydefect, finite-size charge corrections, 18 runs: 2 to 4 s each on 4 vCPUs, summing to 42 s.", "Its runs, timed or not, include those on the perfect crystal, and any on an element, but not those behind its hull of competing phases."]}}